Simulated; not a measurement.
{"title": "First ligand exchange, on hydroxylated α-Al₂O₃(0001), with 15.3 bridging OH per nm²: SiPh(OMe)₃ binds at O–H and loses OMe as MeOH", "sort": "first ligand exchange", "process": "Steps of this sort occur in an inhibitor's adsorption for area-selective deposition. These molecules and this surface are one of many combinations that were calculated for comparison, and need not be a working process.", "equation": "O–H* + SiPh(OMe)₃ → O–SiPh(OMe)₂* + MeOH", "notation": "A star marks what is bound to the surface. Ph is phenyl and OMe is methoxo.", "surface": "hydroxylated α-Al₂O₃(0001), with 15.3 bridging OH per nm²", "molecules": ["SiPh(OMe)₃, trimethoxy(phenyl)silane", "MeOH, methanol"], "series": [{"series": "on several surfaces: SiPh(OMe)₃ binds at X–H and loses OMe as MeOH", "what_changes": "the surface", "here": "hydroxylated α-Al₂O₃(0001), with 15.3 bridging OH per nm²"}, {"series": "on hydroxylated α-Al₂O₃(0001), with 15.3 bridging OH per nm²: a precursor of Si binds at O–H and loses OMe as MeOH", "what_changes": "the rest of the precursor", "here": "SiPh(OMe)₃"}], "method": {"slab": "The slab was cut from the bulk crystal, with 4 Al–O₃–Al layers, of which the lowest is held. Each outer Al was replaced by three H. Its back is bare and relaxed. The cell has r²SCAN+rVV10's own lattice constants. For this record DFT relaxed all but the 35 held atoms of the slab's 154 (Al₄₉H₂₁O₈₄), in a periodic cell of 12.58 by 12.58 Å at 120° (1.37 nm²) that is 27.5 Å high.", "dft": "Plane-wave PAW DFT in our DFT code, with a cutoff of 540 eV (around which the plane waves fade out), the Γ point alone, Gaussian smearing of 0.01 eV and a dipole correction. Each gas is one molecule in a box, at the same cutoff. Structures were converged on r²SCAN+rVV10's own forces, to 0.03 eV/Å unless a doubt says otherwise, by our optimiser, in which a learned potential only chooses the next point. Each energy is then a single point with a search for lower electronic states, magnetic ones included. The values in HSE06-D3(BJ), rev-vdW-DF2, RPBE and ωB97M-V are such single points on r²SCAN+rVV10's structures, and not those methods' own minima or saddles. RPBE has no dispersion term, so can put a state that dispersion binds, as it does a large adsorbed molecule, far too high.", "search": "Paths were searched with the potential PET-MAD (PET-MAD-S 1.6, learned from r²SCAN without spin), with D3(BJ) added. From 18 choices of reacting atoms it relaxed 222 poses with the bonds half made, tried to climb from 32 of them to saddles, and drove the bonds from 20 other starts, and found 17 paths, repeats included. The choices were of these sorts: at an OH bonded to two Al, with that group's own hydrogen; at an OH bonded to two Al, with the proton of a neighbour, an OH bonded to two Al. A second learned potential made 192 further searches for saddles and relaxed 200 poses of the adsorbed gas. 6 of the lowest paths were then tried in DFT. The record gives one that runs downhill from the gas if there is one, and otherwise the lowest, preferring those without side reactions. Each saddle has a negative curvature in DFT, and was followed down on both sides. A lower path, or another reaction altogether, may exist. Any barrier between the gas and the path's start wasn't searched for in DFT.", "zero_point_terms": "They are harmonic, from the vibrations of 17 atoms at and around the reacting bonds, with all the others held. Each is for r²SCAN+rVV10's own states, and needn't suit a method whose value is between others. None is given for a value whose free molecule isn't wholly among those atoms.", "warnings": "The optimiser's points go through the program's interface for dynamics, which can warn of a trajectory's energy whenever the search jumps to an unrelated structure. A real change of electronic state at a given structure shows against its single point, and is then listed as a doubt."}, "known_errors": ["This sort of step missed our check against measurements. Against 4 measured apparent activation energies, of silanes with silica's OH and of water with Al–CH₃, with zero-point terms added, r²SCAN+rVV10 was off by 0.27 eV on average (31% of their mean size), and too low in 2. On the same structures the error was 0.26 eV (30%) in HSE06-D3(BJ), 0.28 eV (33%) in rev-vdW-DF2, 0.48 eV (56%) in RPBE. Of 5 differences over 0.3 eV between those cases, r²SCAN+rVV10 had the right sign in 3, and was off by 0.45 eV (55%) on average. One reference was measured in supercritical CO₂, and one is our slope through two measured rates. No barrier of a metal precursor, or on a nitride, was checked. As a rough test of energies, one molecule's ligand exchanges in r²SCAN+rVV10 released this share of a whole cycle's measured heat, which includes the film's condensation: 72% for Al₂O₃.", "In 97 random steps of this kind, searched with one potential, a second search with twice the tries found a path more than 0.1 eV lower, or one with no barrier, in 16, where barriers averaged 0.9 eV. Three slower ones hadn't ended, and neither search can find a mechanism that wasn't among its routes.", "On our structures, mostly of non-metals, VASP's single points repeated 133 of r²SCAN+rVV10's barriers to 0.008 eV on average (1% of their mean size), and 159 reaction energies to 0.012 eV (1%). A finer k-mesh moved such values by under 0.01 eV on average (under 1%), and by 0.17 eV at most.", "Energies are electronic ones, extrapolated to no smearing, with no zero-point, thermal or entropy terms and no spin–orbit coupling. They hold for this slab and coverage, and the slab's size wasn't varied for this case."], "doubts": ["Some of these results are doubtful; see the notes after them."], "reacting_bonds": {"site_and_mechanism": "at an OH bonded to two Al, with the proton of a neighbour, an OH bonded to two Al", "bonds_to_form": ["H144–O173", "Si155–O128"], "bonds_to_break": ["O124–H144", "Si155–O173"], "pairs_that_the_search_drew_together": ["H151–O124"], "bonds_free_to_break_or_stay": ["O128–H151"]}, "outcome": "One saddle was found on the path.", "values": [{"quantity": "barrier", "definition": "The energy of the saddle less that of the adsorbed complex. The path itself starts 0.96 eV above the latter, and no barrier between those two was calculated.", "eV": {"r²SCAN+rVV10": 1.3, "HSE06-D3(BJ)": 1.36, "rev-vdW-DF2": 1.26, "RPBE": 2.04, "ωB97M-V": 1.45}, "agreement": "The slab's 4 methods with dispersion span 0.19 eV, or 15% of r²SCAN+rVV10's value.", "zero_point_term_to_add_eV": {"r²SCAN+rVV10": -0.13}}, {"quantity": "saddle's energy from the gas", "definition": "The energy of the saddle less that of the reactants apart. It's negative where the saddle lies below the gas's level.", "eV": {"r²SCAN+rVV10": 0.16, "HSE06-D3(BJ)": 0.1, "rev-vdW-DF2": 0.25, "RPBE": 2.48, "ωB97M-V": 0.22}, "agreement": "The slab's 4 methods with dispersion agree on the sign, and span 0.15 eV, or 94% of r²SCAN+rVV10's value. RPBE, without dispersion, has the same sign as r²SCAN+rVV10."}, {"quantity": "reverse barrier", "definition": "The energy of the saddle less that of the path's end.", "eV": {"r²SCAN+rVV10": 1.48, "HSE06-D3(BJ)": 1.63, "rev-vdW-DF2": 1.44, "RPBE": 1.92, "ωB97M-V": 1.6}, "agreement": "The slab's 4 methods with dispersion span 0.19 eV, or 13% of r²SCAN+rVV10's value.", "zero_point_term_to_add_eV": {"r²SCAN+rVV10": -0.12}}, {"quantity": "largest rise", "definition": "Each method's own largest rise from one state to a later one, between the reactants and the products, among the states that it calculated. In r²SCAN+rVV10 it's from the adsorbed complex to the saddle.", "eV": {"r²SCAN+rVV10": 1.3, "HSE06-D3(BJ)": 1.36, "rev-vdW-DF2": 1.26, "RPBE": 2.48, "ωB97M-V": 1.45}, "agreement": "The slab's 4 methods with dispersion span 0.19 eV, or 15% of r²SCAN+rVV10's value.", "zero_point_term_to_add_eV": {"r²SCAN+rVV10": -0.13}}, {"quantity": "adsorption energy", "definition": "The energy of the adsorbed complex less that of the reactants apart. It's negative where the gas binds, before it reacts. Only places near the reacting sites were searched.", "eV": {"r²SCAN+rVV10": -1.14, "HSE06-D3(BJ)": -1.26, "rev-vdW-DF2": -1.01, "RPBE": 0.45, "ωB97M-V": -1.23}, "agreement": "The slab's 4 methods with dispersion agree on the sign, and span 0.25 eV, or 22% of r²SCAN+rVV10's value. RPBE, without dispersion, has the opposite sign to r²SCAN+rVV10."}, {"quantity": "reaction energy", "definition": "The energy of the products apart less that of the reactants apart. It's negative where the step releases energy. The surface after was relaxed from this path's end, and may not be in its lowest form.", "eV": {"r²SCAN+rVV10": -0.53, "HSE06-D3(BJ)": -0.76, "rev-vdW-DF2": -0.45, "RPBE": 0.74, "ωB97M-V": -0.62}, "agreement": "The slab's 4 methods with dispersion agree on the sign, and span 0.31 eV, or 58% of r²SCAN+rVV10's value. RPBE, without dispersion, has the opposite sign to r²SCAN+rVV10."}, {"quantity": "reaction energy to the lowest product found", "definition": "The same equation's energy, to the lowest product of a separate search over sites and conformers, which a learned potential proposed and DFT relaxed. No path to that product was calculated. This case's series take this value. Its route or site, before it relaxed: at an OH bonded to two Al, with that group's own hydrogen. In it O114 is bonded to Si155, Al110 and Al100; Si155 is bonded to O114, O178, O168 and C161.", "eV": {"r²SCAN+rVV10": -0.74, "HSE06-D3(BJ)": -0.95, "rev-vdW-DF2": -0.63, "RPBE": 0.61, "ωB97M-V": -0.86}, "agreement": "The slab's 4 methods with dispersion agree on the sign, and span 0.32 eV, or 43% of r²SCAN+rVV10's value. RPBE, without dispersion, has the opposite sign to r²SCAN+rVV10."}, {"quantity": "reaction energy before anything leaves", "definition": "The energy of the path's end less that of the reactants apart.", "eV": {"r²SCAN+rVV10": -1.32, "HSE06-D3(BJ)": -1.53, "rev-vdW-DF2": -1.19, "RPBE": 0.56, "ωB97M-V": -1.38}, "agreement": "The slab's 4 methods with dispersion agree on the sign, and span 0.34 eV, or 26% of r²SCAN+rVV10's value. RPBE, without dispersion, has the opposite sign to r²SCAN+rVV10."}, {"quantity": "desorption energy of what leaves", "definition": "The energy of the products apart less that of the path's end. It includes the surface's relaxation afterwards, and no barrier to it was searched for.", "eV": {"r²SCAN+rVV10": 0.79, "HSE06-D3(BJ)": 0.78, "rev-vdW-DF2": 0.74, "RPBE": 0.17, "ωB97M-V": 0.75}, "agreement": "The slab's 4 methods with dispersion agree on the sign, and span 0.05 eV, or 6% of r²SCAN+rVV10's value. RPBE, without dispersion, has the same sign as r²SCAN+rVV10.", "zero_point_term_to_add_eV": {"r²SCAN+rVV10": -0.05}}], "rate_constants": {"about": "log₁₀ of rates in s⁻¹ over one saddle at one site, by harmonic transition-state theory. Each takes its method's energies, and r²SCAN+rVV10's quantum vibrations of the atoms that the zero-point terms cover, with those under 50 cm⁻¹ raised to that. The spread is that of the methods with dispersion. It isn't the whole error, since tunnelling, other paths, anharmonic motion and the other atoms' entropy are left out. None is given where a barrier is too low for the theory, or from a molecule that the method binds by under 3kT. They haven't been checked against measurements, and aren't rates of growth or etching.", "tables": [{"of": "From the adsorbed complex over the saddle. The molecule can desorb instead, so this doesn't rank gases by how readily they react.", "rates": [{"celsius": 100, "log10_per_second": {"r²SCAN+rVV10": -3.5, "HSE06-D3(BJ)": -4.4, "rev-vdW-DF2": -3.0, "RPBE": null, "ωB97M-V": -5.6}, "spread_in_decades": 2.6}, {"celsius": 200, "log10_per_second": {"r²SCAN+rVV10": -0.2, "HSE06-D3(BJ)": -0.9, "rev-vdW-DF2": 0.2, "RPBE": null, "ωB97M-V": -1.8}, "spread_in_decades": 2.0}, {"celsius": 300, "log10_per_second": {"r²SCAN+rVV10": 2.0, "HSE06-D3(BJ)": 1.4, "rev-vdW-DF2": 2.3, "RPBE": null, "ωB97M-V": 0.6}, "spread_in_decades": 1.7}, {"celsius": 400, "log10_per_second": {"r²SCAN+rVV10": 3.5, "HSE06-D3(BJ)": 3.0, "rev-vdW-DF2": 3.8, "RPBE": null, "ωB97M-V": 2.4}, "spread_in_decades": 1.4}]}, {"of": "Backwards from the path's end over the saddle. The molecule can desorb instead, so this doesn't rank gases by how readily they react.", "rates": [{"celsius": 100, "log10_per_second": {"r²SCAN+rVV10": -6.8, "HSE06-D3(BJ)": -8.9, "rev-vdW-DF2": -6.3, "RPBE": -12.8, "ωB97M-V": -8.5}, "spread_in_decades": 2.6}, {"celsius": 200, "log10_per_second": {"r²SCAN+rVV10": -2.9, "HSE06-D3(BJ)": -4.6, "rev-vdW-DF2": -2.5, "RPBE": -7.7, "ωB97M-V": -4.3}, "spread_in_decades": 2.1}, {"celsius": 300, "log10_per_second": {"r²SCAN+rVV10": -0.4, "HSE06-D3(BJ)": -1.8, "rev-vdW-DF2": -0.1, "RPBE": null, "ωB97M-V": -1.5}, "spread_in_decades": 1.7}, {"celsius": 400, "log10_per_second": {"r²SCAN+rVV10": 1.4, "HSE06-D3(BJ)": 0.2, "rev-vdW-DF2": 1.6, "RPBE": null, "ωB97M-V": 0.4}, "spread_in_decades": 1.4}]}]}, "states": {"about": "All of these are r²SCAN+rVV10's, unless a key names another method. An atom's number is its place in the cell, and a bonded neighbour is any atom within about 1.3 times the sum of the covalent radii, which at a saddle can be a mere contact. Energies count from the surface before the step, with any arriving gas far away. An imaginary wavenumber is from DFT's curvature along a direction that the optimiser's model gave, so its size is a lower limit. Stiff vibrations are the harmonic ones above 1300 cm⁻¹, of the atoms around the reacting bonds alone. A slab's gap and edges are those of the whole thin slab at its k-points, surface states and underside included, so they aren't the material's own. Where a molecule has no bound empty level, its LUMO is a state of its box. The dipole is the whole cell's, and is positive where its positive end is on top.", "in_order": [{"state": "the surface before the step", "is": "a minimum", "lengths_Å": {"O124–H144": 0.96, "H151–O124": 2.08, "O128–H151": 0.97}, "stiff_vibrations_per_cm": [3613, 3894], "bonded_neighbours_Å": {"O124": "H144 0.96, Al110 1.82, Al103 1.93", "O128": "H151 0.97, Al109 1.82, Al100 1.93", "H144": "O124 0.96", "H151": "O128 0.97"}, "bader_charges_e": {"O124": -1.44, "O128": -1.5, "H144": 0.57, "H151": 0.62}, "gap_eV": {"r²SCAN+rVV10": 5.0, "HSE06-D3(BJ)": 5.69}, "band_edges_from_the_vacuum_eV": {"r²SCAN+rVV10": {"highest_filled": -5.57, "lowest_empty": -0.57}, "HSE06-D3(BJ)": {"highest_filled": -6.32, "lowest_empty": -0.63}}, "dipole_e_Å": 0.84}, {"state": "the arriving gas", "is": "a molecule of SiC₉H₁₄O₃", "lengths_Å": {"Si155–O173": 1.63}, "stiff_vibrations_per_cm": [1481, 1496, 1499, 3002, 3070, 3103], "bonded_neighbours_Å": {"Si155": "O173 1.63, O178 1.63, O168 1.64, C161 1.85", "O173": "C172 1.42, Si155 1.63"}, "bader_charges_e": {"Si155": 3.23, "O173": -1.42}, "homo_lumo_gap_eV": {"r²SCAN+rVV10": 5.14, "HSE06-D3(BJ)": 5.9}}, {"state": "the adsorbed complex", "is": "a minimum off the path, the lowest that was found with the gas whole, which may lie at another site", "energy_eV": -1.14, "lengths_Å": {"Si155–O173": 1.64, "O178–H135": 2.03, "O173–H144": 2.12}, "stiff_vibrations_per_cm": [1486, 1504, 1513, 2988, 3069, 3082, 3625, 3849], "bonded_neighbours_Å": {"H135": "O114 0.96", "H144": "O124 0.96", "Si155": "O178 1.64, O173 1.64, O168 1.64, C161 1.84", "O173": "C172 1.43, Si155 1.64", "O178": "C177 1.44, Si155 1.64"}, "bader_charges_e": {"H135": 0.59, "H144": 0.61, "Si155": 3.23, "O173": -1.41, "O178": -1.41, "sum over the atoms from the gas": 0.03}, "gap_eV": {"r²SCAN+rVV10": 3.79, "HSE06-D3(BJ)": 4.89}, "dipole_e_Å": 1.13}, {"state": "the path's start", "is": "a minimum", "energy_eV": -0.18, "lengths_Å": {"H144–O173": 2.11, "Si155–O128": 1.78, "O124–H144": 0.96, "Si155–O173": 1.76, "H151–O124": 1.94, "O128–H151": 0.99}, "other_bonds_since_the_reactants": "Al100–O128 parted"}, {"state": "the saddle", "is": "a saddle", "energy_eV": 0.16, "lengths_Å": {"H144–O173": 1.97, "Si155–O128": 1.74, "O124–H144": 0.97, "Si155–O173": 1.78, "H151–O124": 1.22, "O128–H151": 1.29}, "angles_deg": {"O124–H144–O173": 121, "Si155–O173–H144": 107, "O173–Si155–O128": 90, "H151–O128–Si155": 105}, "imaginary_wavenumber_per_cm": 908, "bonded_neighbours_Å": {"O124": "H144 0.97, H151 1.22, Al110 1.88, Al103 2.17", "O128": "Si155 1.74, Al109 1.97, Al100 2.32", "H144": "O124 0.97", "H151": "O124 1.22", "Si155": "O178 1.68, O128 1.74, O173 1.78, O168 1.80, C161 1.95", "O173": "C172 1.41, Si155 1.78"}, "bader_charges_e": {"O124": -1.39, "O128": -1.59, "H144": 0.62, "H151": 0.63, "Si155": 3.23, "O173": -1.36}, "gap_eV": {"r²SCAN+rVV10": 4.38, "HSE06-D3(BJ)": 5.57}, "dipole_e_Å": 0.63, "other_bonds_since_the_reactants": "Al100–O128 parted"}, {"state": "the path's end", "is": "a minimum", "energy_eV": -1.32, "lengths_Å": {"H144–O173": 0.99, "Si155–O128": 1.61, "O124–H144": 2.57, "Si155–O173": 4.67, "H151–O124": 0.97, "O128–H151": 2.23}, "bonded_neighbours_Å": {"O124": "H151 0.97, Al110 1.82, Al103 1.90", "O128": "Si155 1.61, Al109 1.86, Al100 2.13", "H144": "O173 0.99", "H151": "O124 0.97", "Si155": "O128 1.61, O178 1.66, O168 1.66, C161 1.86", "O173": "H144 0.99, C172 1.41"}, "bader_charges_e": {"O124": -1.49, "O128": -1.69, "H144": 0.63, "H151": 0.61, "Si155": 3.23, "O173": -1.19}, "gap_eV": {"r²SCAN+rVV10": 4.23, "HSE06-D3(BJ)": 5.34}, "dipole_e_Å": 0.86}, {"state": "the surface after the step", "is": "a minimum", "lengths_Å": {"Si155–O128": 1.61, "H151–O124": 0.97, "O128–H151": 2.24}, "stiff_vibrations_per_cm": [3651], "bonded_neighbours_Å": {"O124": "H151 0.97, Al110 1.81, Al103 1.91", "O128": "Si155 1.61, Al109 1.86, Al100 2.14", "H151": "O124 0.97", "Si155": "O128 1.61, O178 1.66, O168 1.66, C161 1.87"}, "bader_charges_e": {"O124": -1.49, "O128": -1.68, "H151": 0.61, "Si155": 3.23}, "gap_eV": {"r²SCAN+rVV10": 4.03, "HSE06-D3(BJ)": 5.13}, "band_edges_from_the_vacuum_eV": {"r²SCAN+rVV10": {"highest_filled": -5.31, "lowest_empty": -1.28}, "HSE06-D3(BJ)": {"highest_filled": -6.06, "lowest_empty": -0.93}}, "dipole_e_Å": 1.04}, {"state": "the leaving gas", "is": "a molecule of CH₄O", "lengths_Å": {"H144–O173": 0.96}, "stiff_vibrations_per_cm": [1376, 1475, 1495, 1508, 2989, 3037, 3113, 3832], "bonded_neighbours_Å": {"H144": "O173 0.96", "O173": "H144 0.96, C172 1.42"}, "bader_charges_e": {"H144": 0.56, "O173": -1.11}, "homo_lumo_gap_eV": {"r²SCAN+rVV10": 6.43, "HSE06-D3(BJ)": 7.07}}]}, "structures": {"about": "Positions in Å of the reacting groups and the atoms that hold them, with the vacuum along +z. The slab is periodic in its plane, so two bonded atoms may be printed a cell apart. The minima and saddles are r²SCAN+rVV10's.", "the path's start": "Al100 1.69 5.22 11.27; Al103 5.41 8.28 11.39; Al109 3.62 3.10 11.72; Al110 2.70 7.79 11.72; O124 4.24 7.27 12.53; O128 3.34 4.61 13.00; H144 4.43 7.28 13.47; H151 3.92 5.37 12.72; Si155 3.35 4.58 14.78; C156 2.87 7.12 16.16; C157 2.12 8.20 16.60; C158 0.74 8.21 16.45; C159 0.13 7.11 15.86; C160 0.88 6.02 15.45; C161 2.29 5.98 15.57; H162 3.95 7.17 16.26; H163 2.62 9.05 17.05; H164 0.16 9.06 16.78; H165 -0.95 7.09 15.72; H166 0.36 5.20 14.98; C167 1.29 3.00 15.83; O168 1.96 3.48 14.68; H169 1.41 1.91 15.91; H170 1.67 3.46 16.75; H171 0.22 3.22 15.77; C172 5.79 5.64 15.71; O173 4.76 5.62 14.73; H174 6.32 6.59 15.63; H175 6.50 4.82 15.54; H176 5.40 5.53 16.72; C177 4.16 2.05 15.77; O178 4.33 3.42 15.49; H179 3.68 1.90 16.74; H180 3.59 1.53 15.00; H181 5.16 1.59 15.81", "the saddle": "Al100 1.70 5.21 11.32; Al103 5.43 8.28 11.32; Al109 3.61 3.18 11.75; Al110 2.65 7.80 11.70; O124 4.15 7.07 12.58; O128 3.32 4.74 12.91; H144 4.40 7.21 13.50; H151 3.86 5.89 12.65; Si155 3.34 4.64 14.65; C156 2.89 7.16 16.10; C157 2.15 8.24 16.59; C158 0.76 8.25 16.46; C159 0.13 7.17 15.86; C160 0.88 6.09 15.40; C161 2.29 6.05 15.49; H162 3.96 7.21 16.19; H163 2.66 9.07 17.05; H164 0.18 9.09 16.82; H165 -0.94 7.15 15.74; H166 0.34 5.28 14.92; C167 1.30 3.10 15.84; O168 1.93 3.53 14.65; H169 1.40 2.01 15.96; H170 1.72 3.58 16.73; H171 0.23 3.34 15.81; C172 5.78 5.65 15.69; O173 4.78 5.68 14.69; H174 6.31 6.60 15.67; H175 6.49 4.84 15.50; H176 5.36 5.49 16.69; C177 4.15 2.10 15.67; O178 4.33 3.46 15.33; H179 3.70 2.00 16.66; H180 3.54 1.56 14.94; H181 5.13 1.63 15.69", "the path's end": "Al100 1.76 5.23 11.37; Al103 5.39 8.28 11.39; Al109 3.58 3.13 11.72; Al110 2.72 7.80 11.73; O124 4.26 7.34 12.59; O128 3.19 4.58 12.81; H144 6.22 7.92 14.15; H151 4.47 6.39 12.56; Si155 3.21 4.61 14.42; C156 2.78 7.22 15.50; C157 2.00 8.24 16.03; C158 0.67 8.02 16.34; C159 0.11 6.76 16.12; C160 0.88 5.74 15.59; C161 2.23 5.95 15.26; H162 3.81 7.43 15.23; H163 2.44 9.22 16.19; H164 0.06 8.82 16.75; H165 -0.94 6.58 16.35; H166 0.43 4.78 15.38; C167 2.71 2.79 16.34; O168 2.64 3.16 14.97; H169 3.74 2.55 16.63; H170 2.33 3.58 16.99; H171 2.10 1.89 16.48; C172 7.21 8.63 15.67; O173 5.99 8.32 15.03; H174 7.99 8.90 14.94; H175 7.59 7.78 16.26; H176 7.06 9.47 16.34; C177 5.24 5.13 16.20; O178 4.79 4.73 14.90; H179 4.43 5.11 16.93; H180 6.03 4.44 16.52; H181 5.63 6.15 16.15"}, "notes_on_the_results": {"doubts": ["The path's start lies 0.96 eV above the adsorbed complex. No path up to it was converged, so a higher saddle may lie there. Or a much easier way may start from that complex."]}, "run_times": ["search for the step's paths with the learned potential PET-MAD and D3(BJ) (181 atoms): 12,542 s on 16 vCPUs (AMD EPYC).", "first guesses at the step's saddles with the learned potential PET-MAD and D3(BJ) (181 atoms): 661 s on 16 vCPUs (AMD EPYC).", "searches for saddles and their ends with a learned potential, and not DFT, 3 runs (181 atoms): 52 to 720 s each on one shared H100.", "turning groups about their bonds, with no energies: 3 s on 4 vCPUs (AMD EPYC).", "relaxations with a learned potential, and not DFT, 2 runs (175 to 181 atoms): 64 to 85 s each on one shared H100.", "checks of the proposed structures with the learned potential PET-MAD and D3(BJ), 2 runs (181 atoms): 84 to 2,540 s each on 8 vCPUs (AMD EPYC, Intel Xeon).", "r²SCAN+rVV10 relaxation in our DFT code, with the learned potential PET-MAD choosing the steps, 10 runs (154 to 181 atoms): 34 to 130 s each on 16 vCPUs (AMD EPYC).", "r²SCAN+rVV10 single point in our DFT code, with a search for lower electronic states, 13 runs (154 to 181 atoms): 51 to 163 s each on 16 vCPUs (AMD EPYC).", "r²SCAN+rVV10 relaxation of a molecule in our DFT code, with the learned potential PET-MAD choosing the steps (27 atoms): 42 s on 16 vCPUs (AMD EPYC).", "r²SCAN+rVV10 single point of a molecule in our DFT code, with a search for lower electronic states (27 atoms): 62 s on 16 vCPUs (AMD EPYC).", "r²SCAN+rVV10 search for saddles and their ends in our DFT code, with the learned potential PET-MAD choosing the steps, 2 runs (181 atoms): 1,629 to 1,776 s each on 16 vCPUs (AMD EPYC, Intel Xeon).", "search for the lowest product with the learned potential PET-MAD and D3(BJ) (181 atoms): 1,040 s on 16 vCPUs (AMD EPYC).", "r²SCAN+rVV10 relaxation of a molecule in our DFT code, with the learned potential PET-MAD choosing the steps, 2 runs (6 atoms): 27 to 35 s each on 8 vCPUs (AMD EPYC).", "r²SCAN+rVV10 single point of a molecule in our DFT code, with a search for lower electronic states, 2 runs (6 atoms): 21 to 22 s each on 8 vCPUs (AMD EPYC).", "rev-vdW-DF2 single point in our DFT code, with a search for lower electronic states, 2 runs (154 to 175 atoms): 34 to 70 s each on 16 vCPUs (AMD EPYC, Intel Xeon).", "RPBE single point in our DFT code, with a search for lower electronic states, 2 runs (154 to 175 atoms): 23 to 38 s each on 16 vCPUs (AMD EPYC).", "HSE06-D3(BJ) single point in our DFT code, with a search for lower electronic states, 2 runs (154 to 175 atoms): 17 to 22 s each on one H200.", "ωB97M-V single point in our DFT code, with a search for lower electronic states, 2 runs (154 to 175 atoms): 24 to 31 s each on one H200.", "rev-vdW-DF2 single point of a molecule in our DFT code, with a search for lower electronic states (27 atoms): 36 s on 16 vCPUs (AMD EPYC).", "RPBE single point of a molecule in our DFT code, with a search for lower electronic states (27 atoms): 26 s on 16 vCPUs (Intel Xeon).", "HSE06-D3(BJ) single point of a molecule in our DFT code, with a search for lower electronic states (27 atoms): 10 s on one H200.", "ωB97M-V single point of a molecule in our DFT code, with a search for lower electronic states (27 atoms): 22 s on one H200.", "rev-vdW-DF2 single point of a molecule in our DFT code, with a search for lower electronic states (6 atoms): 23 s on 8 vCPUs (Intel Xeon).", "RPBE single point of a molecule in our DFT code, with a search for lower electronic states (6 atoms): 14 s on 8 vCPUs (Intel Xeon).", "HSE06-D3(BJ) single point of a molecule in our DFT code, with a search for lower electronic states (6 atoms): 24 s on 8 vCPUs (Intel Xeon).", "ωB97M-V single point of a molecule in our DFT code, with a search for lower electronic states (6 atoms): 50 s on 8 vCPUs (AMD EPYC).", "rev-vdW-DF2 single points on 4 structures in our DFT code, with a search for lower electronic states (181 atoms): 307 s on 16 vCPUs (Intel Xeon).", "RPBE single points on 4 structures in our DFT code, with a search for lower electronic states (181 atoms): 200 s on 16 vCPUs (AMD EPYC).", "HSE06-D3(BJ) single points on 4 structures in our DFT code, with a search for lower electronic states (181 atoms): 71 s on one H200.", "ωB97M-V single points on 4 structures in our DFT code, with a search for lower electronic states (181 atoms): 120 s on one H200.", "r²SCAN+rVV10 force constants by finite differences in our DFT code, 6 runs (27 to 181 atoms): 310 to 1,330 s each on 16 vCPUs (AMD EPYC, Intel Xeon).", "r²SCAN+rVV10 force constants by finite differences in our DFT code (6 atoms): 142 s on 8 vCPUs (Intel Xeon)."]}